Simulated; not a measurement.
{"material": "amorphous TiO₂", "defect": "Y in place of Ti", "method": "These results are calculated by density functional theory, in the hybrid HSE06 unless a key names another functional. The film is modelled by 6 periodic cells, with no surface, which were chosen from 8 for a low energy and a wide gap. First the learned potential PET-MAD-S 1.6 quenched them from the melt at about 50 K/ps, with springs to keep hot anions from pairing. r²SCAN then aged each by keeping whichever of over 100 local disturbances lowered it, and r²SCAN+rVV10 relaxed it to zero stress. Plain r²SCAN then relaxed its atoms once more. Each site is a random Ti atom of a cell. The film only relaxes about the defect, and isn't melted or annealed with it, so an impurity that was there during growth may be bonded otherwise. Our plane-wave PAW DFT code relaxed each charge at fixed volume and spin, first in r²SCAN (500 eV) from distorted starts and from the neighbouring charges' structures, and then in HSE06 (450 eV) from the best of those, at Γ. Spin–orbit coupling and zero-point motion are left out. Charged cells have Kumagai and Oba's correction, and vertical levels that of Gake et al., both in our own code, with the film's dielectric constants from perturbation theory in r²SCAN, at Γ in one to three of its cells.", "known_error": "In our tests, mostly on vacancies, H and main-group guests in oxides and nitrides, a site's thermodynamic level in HSE06 moved by 0.05 eV in VASP at the same structures (root mean square), by 0.2 in a cell four times as large, and by 0.2 with 60% more starts, which moved a mean of six sites by 0.1. Most hardly moved, and a few by 1 eV or more. Those starts moved HSE06's vertical levels by 0.4 eV, and formation energies in both HSE06 and r²SCAN by 0.2, apart from two sites in Si₃N₄. Where we compared them, HSE06's gaps of such cells lay from about 1.5 eV under measured ones (SiO₂ and AlN) to about 1 over (Nb₂O₅), so whether a level near an edge is in a real film's gap isn't settled.", "check_against_measurements": "In HSE06, eleven vertical levels in amorphous oxides were 0.9 eV from measured absorption, photoemission and detrapping energies (root mean square), which misses our bar of 0.6, though an absorption also has the attraction that these leave out. The error in a change was 1.2 eV, against 2.1 for predicting none. HSE06's thermodynamic levels in two silicate glasses failed against redox potentials in melts: under 80% of pairs were in order, and changes were worse than predicting none. A melt compensates each charge and these cells don't, and the errors follow the defect's charge, by about 1 eV for each unit.", "definitions": "A level is the Fermi level at which two relaxed charges are equal in energy, whatever barrier lies between them. A vertical level keeps the atoms of its first charge, and has no attraction between electron and hole. Each method's edges are its own highest filled and lowest empty levels of the same cell with nothing added. They can be tail states, and they and the film's own traps can lie on the miscoordinated atoms that a fast quench leaves. U is the level at which a charge gains an electron less that at which it loses one. It is given only at sites where every carrier is on or beside the defect, and the spin on the Y changes in both steps with no bond between anions made or broken, so its mean needn't be the difference of the mean levels. A carrier counts as spread if under about half of it lies in a sphere of 15 atoms' volume. So small a cell can't hold a shallow, hydrogen-like state. A state with no unpaired electron is spin-restricted. Each method has its own state of each charge, which is the lowest that it found, except that one with a spread carrier has to be 0.7 eV lower to count, and one with a carrier trapped elsewhere 0.5 eV. Charges that weren't tried can be lower, as the film itself can trap further carriers. A bond is any contact within 0.45 Å of the covalent radii's sum that no third atom bridges at over 80°. Formation energies have the Fermi level at the method's own valence edge, and exchange atoms with hcp Y and ω-Ti. They leave out what the glass itself gained, where undoing the defect shows a gain. If the Y held all the change, its formal valence would be the charge plus 4. An atom's spin or share is that in its Voronoi cell.", "charges_tried": ["0", "−1"], "site": "4 of 6", "place_angstrom": [10.54, 7.0, 5.12], "bonds_of_the_Ti_that_was_there_in_r2scan": "O at 1.76, O at 1.79, O at 1.85, O at 1.90 Å", "the_host_cells_atoms_by_number_of_bonds_in_r2scan": {"O": {"2": 16, "3": 46, "4": 10}, "Ti": {"4": 2, "5": 7, "6": 22, "7": 5}}, "structure_before_relaxing_made_from_the_r2scan_host": {"lattice_angstrom": [[10.589, 0.21, 0.247], [0.209, 10.843, 0.093], [0.248, 0.098, 10.787]], "positions_angstrom": {"O1": [4.36, 4.48, 0.69], "O2": [4.4, 3.55, 3.91], "O3": [6.6, 5.68, 9.8], "O4": [8.26, 1.69, 6.59], "O5": [0.23, 1.23, 9.55], "O6": [7.53, 3.65, 0.26], "O7": [5.27, 7.75, 9.95], "O8": [6.3, 8.4, 4.4], "O9": [2.71, 1.0, 9.96], "O10": [9.65, 1.86, 1.42], "O11": [5.15, 6.38, 3.42], "O12": [9.17, 4.1, 5.79], "O13": [9.73, 1.47, 4.36], "O14": [2.16, 7.64, 7.29], "O15": [6.7, 1.44, 4.33], "O16": [5.92, 8.26, 1.43], "O17": [1.65, 4.91, 0.65], "O18": [1.21, 3.0, 5.16], "O19": [9.97, 8.36, 7.82], "O20": [5.02, 11.01, 8.32], "O21": [1.53, 2.36, 2.55], "O22": [9.52, 4.67, 0.93], "O23": [6.15, 6.33, 6.13], "O24": [5.36, 10.74, 5.59], "O25": [3.48, 8.51, 4.7], "O26": [8.58, 3.46, 3.26], "O27": [1.55, 10.95, 1.4], "O28": [8.72, 2.81, 9.04], "O29": [8.7, 8.13, 2.75], "O30": [2.65, 4.91, 3.05], "O31": [4.94, 8.17, 7.07], "O32": [1.84, 6.01, 9.26], "O33": [10.25, 10.26, 3.14], "O34": [4.23, 5.68, 8.46], "O35": [10.91, 2.48, 7.53], "O36": [5.1, 2.55, 6.89], "O37": [10.17, 9.68, 0.49], "O38": [9.34, 7.13, 9.93], "O39": [0.26, 6.91, 0.8], "O40": [6.67, 3.71, 5.25], "O41": [6.74, 1.2, 0.63], "O42": [2.88, 9.31, 10.65], "O43": [2.73, 1.71, 7.47], "O44": [11.11, 8.79, 5.41], "O45": [5.82, 2.89, 9.52], "O46": [7.45, 5.16, 7.65], "O47": [3.3, 1.69, 4.91], "O48": [8.9, 10.67, 8.82], "O49": [8.42, 9.99, 5.31], "O50": [7.3, 6.3, 1.31], "O51": [4.2, 1.84, 1.37], "O52": [4.95, 10.31, 0.23], "O53": [2.67, 10.22, 6.71], "O54": [0.58, 3.67, 9.79], "O55": [10.02, 5.3, 8.28], "O56": [1.89, 4.13, 7.5], "O57": [6.98, 10.3, 2.7], "O58": [10.8, 6.26, 3.55], "O59": [3.26, 3.32, 9.47], "O60": [7.68, 5.84, 3.73], "O61": [0.97, 5.72, 5.89], "O62": [1.43, 8.18, 2.59], "O63": [10.82, 11.07, 6.74], "O64": [1.62, 10.93, 4.31], "O65": [6.15, 3.85, 2.23], "O66": [8.93, 6.74, 6.02], "O67": [0.88, 9.55, 8.85], "O68": [3.35, 6.85, 1.35], "O69": [7.35, 7.69, 8.48], "O70": [3.64, 5.91, 5.79], "O71": [7.95, 9.17, 10.67], "O72": [3.68, 9.83, 2.31], "Ti73": [6.67, 10.25, 0.93], "Ti74": [4.72, 7.19, 5.14], "Ti75": [4.5, 4.93, 2.55], "Ti76": [3.33, 4.97, 10.17], "Ti77": [9.33, 1.34, 7.91], "Ti78": [0.19, 1.1, 2.45], "Ti79": [3.29, 0.39, 0.86], "Ti80": [7.06, 7.41, 10.6], "Ti81": [7.59, 5.26, 5.56], "Ti82": [10.26, 8.7, 2.05], "Ti83": [9.67, 3.01, 10.75], "Ti84": [5.87, 6.61, 8.03], "Ti85": [2.47, 3.14, 3.86], "Ti86": [4.48, 9.92, 6.96], "Ti87": [1.69, 1.22, 5.97], "Ti88": [2.62, 5.83, 7.33], "Ti89": [1.63, 6.22, 1.99], "Ti90": [8.24, 2.57, 4.84], "Ti91": [4.11, 8.37, 0.59], "Ti92": [1.15, 9.03, 7.07], "Ti93": [7.24, 4.03, 9.18], "Ti94": [2.43, 9.41, 3.56], "Ti95": [5.74, 2.72, 0.76], "Ti96": [8.95, 6.79, 8.0], "Ti97": [1.48, 10.5, 10.35], "Ti98": [6.82, 10.24, 4.49], "Ti99": [10.8, 4.31, 6.84], "Ti100": [9.6, 9.2, 9.55], "Ti101": [10.9, 5.87, 10.48], "Ti102": [1.59, 2.42, 8.87], "Ti103": [5.2, 2.29, 5.07], "Ti104": [4.44, 1.93, 8.4], "Ti105": [7.01, 7.44, 2.92], "Ti106": [10.11, 10.49, 5.02], "Ti107": [7.96, 4.62, 2.05], "Y108": [10.54, 7.0, 5.12]}}, "gap_in_hse06_ev": 4.23, "gap_in_r2scan_ev": 2.96, "levels": [{"charges": "0/−1", "above_valence_edge_in_hse06_ev": 1.17, "below_conduction_edge_in_hse06_ev": 3.07, "above_valence_edge_in_r2scan_ev": 0.43, "notes_on_hse06": ["Here the spin changes on the atoms beside the Y, and hardly on the Y itself."]}], "vertical_levels": [{"from_charge": "0", "to_charge": "−1", "above_valence_edge_in_hse06_ev": 2.75, "below_conduction_edge_in_hse06_ev": 1.48}], "states_in_hse06": [{"charge": "0", "unpaired_electrons": 1, "carriers": "on or beside the defect", "lowest_of_the_charges_tried_at_fermi_levels": "below 1.17 eV", "formation_energy_in_r2scan_ev": 0.83, "bonds_of_the_added_Y": "O at 2.13, O at 2.22, O at 2.23, O at 2.24, O at 2.39, O at 2.57, O at 2.76 Å", "atoms_with_most_spin": [{"atom": "O58", "spin": 0.9, "from_the_added_atom_angstrom": 2.2, "bonds": "Ti at 1.97, Y at 2.23 Å"}], "other_minima": [{"uncorrected_energy_over_this_in_hse06_ev": 0.2, "unpaired_electrons": 1, "carriers": "some trapped elsewhere in the film"}], "unpaired_electrons_tried_in_either_method": [1], "starts": {"HSE06": 3, "r²SCAN": 10}, "largest_force_ev_per_angstrom": 0.035, "relaxed_positions_of_atoms_that_moved_over_0.15_angstrom": {"O29": [8.9, 8.03, 2.89], "O38": [9.56, 7.24, 9.93], "O44": [11.17, 8.98, 5.42], "O46": [7.17, 4.91, 7.64], "O52": [4.91, 10.25, 0.37], "O57": [7.11, 10.17, 2.73], "O58": [10.85, 5.6, 3.27], "O60": [7.8, 5.93, 3.87], "O62": [1.24, 7.93, 2.85], "O66": [8.69, 6.71, 6.24], "O69": [7.34, 7.56, 8.58], "O72": [3.44, 9.74, 2.33], "Ti94": [2.3, 9.34, 3.7], "Ti96": [9.04, 6.91, 8.05], "Y108": [10.13, 7.12, 4.73]}}, {"charge": "−1", "unpaired_electrons": 0, "lowest_of_the_charges_tried_at_fermi_levels": "above 1.17 eV", "formation_energy_in_r2scan_ev": 1.26, "correction_included_in_hse06_ev": -0.08, "bonds_of_the_added_Y": "O at 2.09, O at 2.16, O at 2.28, O at 2.29, O at 2.42, O at 2.54, O at 2.72 Å", "unpaired_electrons_tried_in_either_method": [0], "starts": {"HSE06": 1, "r²SCAN": 8}, "largest_force_ev_per_angstrom": 0.039, "relaxed_positions_of_atoms_that_moved_over_0.15_angstrom": {"O29": [8.89, 8.04, 2.86], "O33": [10.4, 10.26, 3.13], "O38": [9.55, 7.25, 9.92], "O44": [11.18, 8.97, 5.43], "O46": [7.13, 4.88, 7.63], "O57": [7.11, 10.18, 2.73], "O58": [10.87, 5.66, 3.32], "O60": [7.8, 5.94, 3.88], "O62": [1.23, 7.92, 2.86], "O66": [8.68, 6.7, 6.25], "O68": [3.39, 6.87, 1.51], "O69": [7.34, 7.55, 8.57], "O72": [3.45, 9.72, 2.32], "Ti88": [2.47, 5.88, 7.21], "Ti89": [1.54, 6.06, 2.05], "Ti91": [4.03, 8.34, 0.76], "Ti94": [2.3, 9.33, 3.7], "Y108": [10.13, 7.07, 4.69]}}]}